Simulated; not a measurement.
{"formula": "BaWO4", "space_group": "I4_1/a", "property": "the elastic constants, and the bulk, shear and Young's moduli, in a hybrid", "method": {"name": "small strains in a hybrid, starting from the crystal as relaxed in HSEsol", "program": "dft", "run_in": "HSEsol", "as_run": ["The DFT code strained the relaxed crystal in HSEsol. Its stresses are corrected for a coarse k-mesh by runs of r²SCAN."], "in_general": "The crystal is strained slightly along each independent direction, in the hybrid that relaxed it and its own magnetic order. Each cell's atoms are relaxed on a coarse k-mesh, and r²SCAN's change of stress on a fine one corrects for that, except in a magnetic or correlated insulator, or where a strain nearly closes r²SCAN's gap. The moduli are Hill's means at 0 K. The DFT code relaxes the crystal and each strained cell's atoms, and gives the stresses. Our own scripts combine them and fit the constants."}, "notes": ["The DFT code strained the relaxed crystal in HSEsol. Its stresses are corrected for a coarse k-mesh by runs of r²SCAN."], "values": {"bulk_modulus_in_GPa": 65, "shear_modulus_in_GPa": 27, "Young's_modulus_in_GPa": 72}, "structure": {"origin_choice": 2, "cell": {"a": 5.598, "c": 12.492}, "sites": [["Ba", "4a", 0, 0.25, 0.125], ["W", "4b", 0, 0.25, 0.625], ["O", "16f", 0.1275, 0.0207, 0.7041]], "relaxed_in": "HSEsol", "starting_structure": "a calculated one from the Materials Project"}, "notes_on_the_results": {"notes": ["Elastic constants in GPa (atoms relaxed under strains of about 1%, x along a and y in the plane of a and b): C₁₁ = 103, C₁₂ = 60.5, C₁₃ = 44.9, C₃₃ = 87.1, C₄₄ = 28.9, C₆₆ = 38.3, C₁₆ = −11.5.", "A polycrystal, by Hill's mean: bulk modulus 65.2 GPa, shear modulus 27.2 GPa, Young's modulus 71.6 GPa, Poisson's ratio 0.32.", "Held at the hybrid's lattice and not its own, and with its atoms relaxed, r²SCAN gives a bulk modulus of 73.5 GPa and a shear modulus of 27.7 GPa."]}, "run_times": {"this_calculation": ["r²SCAN relaxation in a fixed cell for the elastic constants, 5 runs (12 atoms, 128 k-points): from 9 s (4 steps) to 32 s (5 steps) on 16 vCPUs (AMD EPYC), summing to 99 s.", "HSEsol relaxation in a fixed cell for the elastic constants, 4 runs (12 atoms, 16 k-points): from 48 s (3 steps) to 84 s (4 steps) on 16 vCPUs (AMD EPYC), summing to 4.5 min.", "r²SCAN single point for the elastic constants, 8 runs (12 atoms): from 5 s (16 k-points) to 18 s (128 k-points) on 4 vCPUs (Intel Xeon), summing to 84 s.", "Together these used 1.7 vCPU-hours."]}}